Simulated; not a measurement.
{"material": "amorphous SiO₂/largely crystalline HfO₂ with an oxide layer of 75% Be and 25% Ti", "family": "dipole layers between amorphous silica and largely crystalline hafnia", "design": {"dopant": "Ti", "codopant": "Be", "share": 75}, "added_cations_1e14_per_cm2": {"Be": 5.44, "Ti": 1.81}, "method": "Learned potentials made this structure. NEP89 quenched the two films, and PET-MAD relaxed them, and then, with every mass set to 25 u, melted the middle of the stack at 5000 K, held it at 3200 K for 4.5 ps, cooled it to 1400 K in 9 ps and then to 100 K, and relaxed it. r²SCAN at 500 eV (PAW, Γ point, dipole correction) then relaxed it for up to 12 steps, towards 0.12 eV/Å. Atoms tagged 0 stayed where the potentials put them, and those tagged 2 moved as one body. The undoped stacks' and crystalline oxides' values were calculated beforehand in the DFT code, with the same PAW files. A threshold shift is the vacuum step of a blank, which is the same stack with a layer of HfO₂, less this stack's.", "check_against_measurements": "This method missed its check: for six elements, differences between mean shifts were 0.32 V off, where 0.25 was allowed and predicting no change gives 0.44. That supports a large change's direction, and not its size. The other quantities are unchecked. No measured shift was compared for Be. Measured with Ti alone, in other stacks: about +0.25 V for 1 nm of its oxide (Maeng et al., Applied Physics Letters 96, 082905, 2010).", "limits": "There is no silicon channel, gate metal or fixed charge, and the layer was put at the interface by hand. The potentials have no explicit long-range electrostatics. PET-MAD's energies favour large dipoles more than r²SCAN's do, so it probably exaggerates differences between layers. The slab's free faces can set its gap. The melt's height is fixed by an assumed volume for each oxide, which the added thickness mostly repeats.", "note": "This is one small glass. Its step scatters from glass to glass by 0.6 to 1.2 V, depending on the layer, so only the mean of many is a prediction. A state's shares are as the DFT code divides it among the atoms, and another division would give other shares.", "zero_of_the_shifts": "The blank only adds HfO₂ to HfO₂, which should shift nothing, yet its vacuum step lies 0.26 ± 0.05 V from that of the stack with no layer, for an unknown cause. So the zero of these shifts is unsure by about that much, and those from the blank were mostly more negative than the measured ones.", "threshold_shift_of_all_cells_V": {"mean": 0.125, "standard_error": 0.074, "cells": 128, "mean_from_the_stack_with_no_layer": 0.389}, "r2SCAN": {"vacuum_step_hafnia_less_silica_eV": -0.665, "slab_gap_eV": 3.46, "highest_filled_state_shares": {"O": 0.95, "Si": 0.0, "Hf": 0.04, "Ti": 0.0, "Be": 0.0}, "lowest_empty_state_shares": {"O": 0.47, "Si": 0.38, "Hf": 0.05, "Ti": 0.09, "Be": 0.0}, "threshold_shift_V": -0.995, "largest_force_left_eV_per_angstrom": 0.114, "dopants": {"Be": {"effective_coordination_number": 3.23, "oxygen_bond_angstrom": 1.58, "share_of_its_oxygens_on_Si": 0.35, "share_of_its_oxygens_on_Hf": 0.65}, "Ti": {"effective_coordination_number": 4.33, "oxygen_bond_angstrom": 1.857, "share_of_its_oxygens_on_Si": 0.38, "share_of_its_oxygens_on_Hf": 0.38}}, "Si_O_Si_bridges": 39, "oxygens_on_one_Si": 17, "O_O_bonds": 0}, "structure_from_the_learned_potentials": {"cell_angstrom": [10.5, 10.5, 28.0], "elements": "O O O O O O Si O O O O Si O Si O O O O O O Si Si O O O Si O O Si Si O O Si O O O Si Si O O O Si O Si O Si O O O O O Si Si Si O O Si Si O Si O Si O Si O O O Si O O O Si O Hf Hf O O Hf O Hf Hf O O Hf O O Hf O O O O O Hf Hf Hf O O O O O O Hf O Hf O O O Hf O Hf O Hf Hf Hf O O Hf O O O O O O Hf O O O O O O O O Hf O O O Hf Hf O O Hf Hf O O Ti Be O Ti O O Be O O Be O O Be O Be O O Be", "tags": "011100101001001010101011100101000010110010110100011001110010010011011101122211221122222221111111222122221222111221111121211112221121122121222111111111111111111111", "positions_angstrom": [[5.513, 0.102, 5.585], [9.418, 0.765, 9.807], [2.262, 6.919, 10.715], [6.761, 6.477, 9.599], [1.048, 9.253, 6.348], [4.401, 6.578, 8.473], [4.4, 3.712, 9.72], [0.268, 1.223, 5.544], [7.592, 2.405, 10.902], [9.171, 1.807, 7.53], [7.974, 6.078, 5.416], [6.261, 2.627, 11.839], [6.774, 4.021, 6.394], [9.333, 6.546, 8.157], [8.209, 0.074, 12.019], [2.059, 8.61, 8.662], [7.736, 8.118, 11.307], [5.366, 3.629, 8.475], [9.366, 6.631, 9.747], [2.837, 3.448, 9.035], [5.48, 7.412, 9.353], [8.251, 4.642, 6.194], [4.179, 5.071, 10.481], [8.086, 5.477, 11.677], [2.701, 0.507, 13.418], [6.03, 10.327, 8.599], [4.247, 4.987, 6.431], [6.652, 0.198, 10.018], [10.263, 1.562, 8.682], [1.904, 8.466, 10.318], [8.074, 7.434, 7.602], [4.642, 2.486, 6.176], [9.298, 1.867, 5.91], [9.106, 3.44, 5.472], [10.073, 7.04, 12.838], [2.879, 0.58, 6.084], [8.023, 0.865, 10.646], [10.1, 5.967, 14.084], [4.71, 0.629, 8.058], [7.489, 8.835, 5.489], [4.303, 8.92, 13.505], [4.408, 0.924, 6.468], [0.476, 8.782, 11.078], [2.98, 9.537, 12.842], [7.22, 0.104, 7.545], [3.678, 6.351, 11.302], [5.75, 8.758, 8.362], [9.016, 5.047, 7.583], [2.831, 7.26, 6.528], [5.97, 1.482, 12.894], [2.89, 9.463, 11.198], [1.318, 0.357, 6.464], [1.547, 7.996, 7.254], [1.701, 3.245, 10.126], [0.677, 4.803, 13.767], [1.964, 3.329, 11.651], [7.268, 7.373, 6.169], [4.265, 6.544, 6.851], [5.202, 0.797, 15.213], [5.257, 3.793, 6.863], [1.049, 0.831, 8.001], [0.767, 2.837, 16.561], [5.643, 7.14, 6.209], [7.098, 10.354, 5.933], [4.948, 2.718, 10.85], [4.764, 7.514, 10.852], [0.276, 7.023, 7.537], [0.224, 8.509, 12.683], [3.39, 5.716, 12.776], [0.311, 2.894, 9.493], [8.124, 0.929, 5.272], [7.995, 6.684, 10.676], [2.143, 4.516, 19.133], [0.427, 1.906, 22.298], [0.428, 7.161, 22.296], [5.68, 3.059, 22.719], [8.403, 10.386, 15.926], [7.55, 3.447, 18.285], [9.181, 8.31, 22.721], [9.178, 9.746, 21.192], [1.695, 8.017, 15.779], [5.142, 9.089, 16.672], [2.173, 8.308, 22.722], [7.427, 7.162, 22.301], [7.427, 0.657, 20.711], [3.927, 0.656, 20.709], [2.178, 4.495, 21.199], [5.678, 8.31, 22.728], [9.178, 5.868, 22.669], [4.019, 1.574, 17.551], [1.524, 2.275, 17.933], [1.577, 7.09, 17.718], [3.929, 10.163, 17.999], [3.28, 1.187, 15.187], [6.128, 2.556, 14.669], [9.703, 7.097, 18.792], [7.431, 3.383, 20.904], [3.928, 5.908, 20.714], [0.431, 5.899, 20.716], [7.744, 8.373, 17.582], [0.429, 3.374, 20.907], [3.927, 7.159, 22.3], [5.675, 0.619, 22.666], [2.177, 9.744, 21.191], [4.015, 3.014, 14.299], [0.428, 8.623, 20.898], [2.18, 5.866, 22.67], [5.679, 4.499, 21.195], [6.04, 7.238, 15.053], [3.735, 3.366, 18.454], [9.528, 9.951, 19.01], [5.677, 9.747, 21.197], [9.181, 4.497, 21.198], [0.507, 8.581, 18.608], [8.55, 5.33, 14.316], [7.79, 5.261, 17.105], [0.496, 5.466, 18.449], [5.534, 9.557, 19.021], [2.176, 3.056, 22.727], [5.694, 3.869, 18.999], [3.928, 3.382, 20.91], [0.314, 4.358, 16.826], [0.154, 6.849, 15.302], [4.947, 6.057, 16.352], [9.982, 1.815, 16.653], [9.177, 0.616, 22.665], [3.929, 8.63, 20.912], [0.427, 0.65, 20.713], [1.705, 2.655, 15.256], [7.085, 9.333, 13.763], [7.427, 5.909, 20.717], [8.845, 2.19, 19.076], [10.4, 1.242, 18.746], [9.178, 3.058, 22.724], [5.676, 5.868, 22.669], [3.312, 6.954, 15.648], [7.428, 1.913, 22.294], [7.748, 6.608, 18.591], [7.427, 8.63, 20.91], [2.176, 0.614, 22.663], [3.927, 1.909, 22.295], [2.494, 4.093, 13.506], [2.148, 9.759, 19.024], [2.675, 9.934, 16.202], [5.574, 8.914, 14.834], [7.449, 9.209, 12.224], [0.004, 9.075, 16.783], [8.471, 0.055, 14.067], [1.746, 8.526, 13.441], [8.209, 1.837, 14.422], [7.688, 4.911, 12.958], [6.114, 4.587, 15.382], [3.831, 4.481, 16.949], [6.129, 8.588, 17.842], [9.062, 4.73, 19.104], [7.279, 2.408, 16.64], [8.498, 1.535, 16.042], [10.005, 9.647, 13.565], [8.862, 9.256, 16.889], [5.771, 6.89, 18.04], [6.569, 3.84, 12.907], [7.54, 5.169, 15.559]]}, "structure_after_r2SCAN": {"cell_angstrom": [10.5, 10.5, 28.0], "elements": "O O O O O O Si O O O O Si O Si O O O O O O Si Si O O O Si O O Si Si O O Si O O O Si Si O O O Si O Si O Si O O O O O Si Si Si O O Si Si O Si O Si O Si O O O Si O O O Si O Hf Hf O O Hf O Hf Hf O O Hf O O Hf O O O O O Hf Hf Hf O O O O O O Hf O Hf O O O Hf O Hf O Hf Hf Hf O O Hf O O O O O O Hf O O O O O O O O Hf O O O Hf Hf O O Hf Hf O O Ti Be O Ti O O Be O O Be O O Be O Be O O Be", "tags": "011100101001001010101011100101000010110010110100011001110010010011011101122211221122222221111111222122221222111221111121211112221121122121222111111111111111111111", "positions_angstrom": [[5.513, 0.102, 5.585], [9.422, 0.74, 9.778], [2.254, 6.957, 10.71], [6.759, 6.46, 9.581], [1.048, 9.253, 6.348], [4.401, 6.578, 8.473], [4.387, 3.734, 9.714], [0.268, 1.223, 5.544], [7.616, 2.413, 10.842], [9.171, 1.807, 7.53], [7.974, 6.078, 5.416], [6.279, 2.644, 11.769], [6.774, 4.021, 6.394], [9.333, 6.546, 8.157], [8.246, 0.06, 11.962], [2.059, 8.61, 8.662], [7.67, 8.089, 11.312], [5.366, 3.629, 8.475], [9.37, 6.684, 9.735], [2.837, 3.448, 9.035], [5.485, 7.414, 9.351], [8.251, 4.642, 6.194], [4.148, 5.086, 10.484], [8.161, 5.434, 11.594], [2.667, 0.594, 13.289], [6.03, 10.327, 8.599], [4.247, 4.987, 6.431], [6.649, 0.197, 10.014], [10.263, 1.562, 8.682], [1.901, 8.498, 10.301], [8.074, 7.434, 7.602], [4.642, 2.486, 6.176], [9.298, 1.867, 5.91], [9.106, 3.44, 5.472], [10.012, 7.175, 12.77], [2.879, 0.58, 6.084], [8.028, 0.866, 10.608], [10.038, 6.091, 14.009], [4.71, 0.629, 8.058], [7.489, 8.835, 5.489], [4.32, 9.029, 13.39], [4.408, 0.924, 6.468], [0.474, 8.869, 11.03], [2.98, 9.621, 12.751], [7.22, 0.104, 7.545], [3.675, 6.392, 11.293], [5.75, 8.758, 8.362], [9.016, 5.047, 7.583], [2.831, 7.26, 6.528], [6.01, 1.501, 12.829], [2.905, 9.517, 11.113], [1.318, 0.357, 6.464], [1.547, 7.996, 7.254], [1.684, 3.286, 10.113], [0.627, 4.946, 13.682], [1.936, 3.435, 11.63], [7.268, 7.373, 6.169], [4.265, 6.544, 6.851], [5.144, 0.909, 15.116], [5.257, 3.793, 6.863], [1.049, 0.831, 8.001], [0.728, 3.028, 16.395], [5.643, 7.14, 6.209], [7.098, 10.354, 5.933], [4.946, 2.721, 10.814], [4.771, 7.536, 10.836], [0.276, 7.023, 7.537], [0.218, 8.616, 12.635], [3.408, 5.81, 12.78], [0.308, 2.894, 9.477], [8.124, 0.929, 5.272], [7.998, 6.682, 10.657], [2.059, 4.714, 18.95], [0.346, 2.136, 22.112], [0.346, 7.391, 22.11], [5.599, 3.289, 22.534], [8.355, 10.58, 15.858], [7.481, 3.614, 18.134], [9.1, 8.541, 22.535], [9.097, 9.976, 21.006], [1.632, 8.174, 15.65], [5.068, 9.22, 16.54], [2.091, 8.539, 22.536], [7.346, 7.392, 22.115], [7.346, 0.887, 20.526], [3.845, 0.887, 20.524], [2.096, 4.725, 21.014], [5.597, 8.54, 22.543], [9.097, 6.098, 22.484], [3.935, 1.728, 17.378], [1.495, 2.478, 17.763], [1.522, 7.28, 17.604], [3.856, 10.328, 17.847], [3.234, 1.306, 15.052], [6.081, 2.658, 14.577], [9.615, 7.286, 18.607], [7.35, 3.613, 20.719], [3.846, 6.138, 20.528], [0.349, 6.13, 20.531], [7.649, 8.569, 17.458], [0.348, 3.604, 20.721], [3.846, 7.389, 22.115], [5.593, 0.849, 22.48], [2.095, 9.974, 21.005], [3.999, 3.097, 14.17], [0.346, 8.854, 20.712], [2.099, 6.096, 22.485], [5.598, 4.729, 21.009], [6.013, 7.33, 14.955], [3.633, 3.517, 18.295], [9.434, 10.144, 18.805], [5.596, 9.977, 21.011], [9.1, 4.727, 21.013], [0.438, 8.752, 18.469], [8.496, 5.438, 14.219], [7.68, 5.431, 16.948], [0.416, 5.657, 18.268], [5.472, 9.767, 18.859], [2.094, 3.286, 22.542], [5.611, 4.04, 18.812], [3.847, 3.612, 20.724], [0.27, 4.545, 16.642], [0.072, 6.991, 15.226], [4.879, 6.184, 16.235], [9.958, 2.002, 16.468], [9.095, 0.846, 22.479], [3.847, 8.86, 20.726], [0.346, 0.88, 20.527], [1.676, 2.815, 15.099], [7.123, 9.397, 13.736], [7.345, 6.139, 20.531], [8.837, 2.39, 18.902], [10.362, 1.411, 18.544], [9.097, 3.288, 22.539], [5.594, 6.098, 22.483], [3.248, 7.094, 15.548], [7.347, 2.143, 22.108], [7.662, 6.784, 18.428], [7.345, 8.861, 20.724], [2.095, 0.844, 22.477], [3.845, 2.139, 22.11], [2.446, 4.206, 13.472], [2.054, 9.992, 18.848], [2.617, 10.062, 16.055], [5.563, 9.019, 14.744], [7.471, 9.215, 12.213], [-0.052, 9.262, 16.656], [8.476, 0.174, 14.002], [1.756, 8.596, 13.355], [8.227, 1.96, 14.278], [7.701, 4.928, 12.881], [6.031, 4.7, 15.233], [3.737, 4.596, 16.768], [6.05, 8.763, 17.714], [8.986, 4.923, 18.918], [7.246, 2.568, 16.486], [8.472, 1.716, 15.89], [10.047, 9.762, 13.548], [8.797, 9.484, 16.87], [5.681, 7.066, 17.906], [6.557, 3.887, 12.803], [7.434, 5.329, 15.414]]}, "run_times": ["melt and quench of 2 cells with the learned potential PET-MAD, 64 runs (162 atoms): 3,351 to 7,059 s each on 4 vCPUs (AMD EPYC).", "r²SCAN relaxation, 128 runs (162 atoms): 124 to 1,234 s each on 16 vCPUs (AMD EPYC, Intel Xeon).", "HSE06 single point, 4 runs (162 atoms): 381 to 1,154 s each on 16 vCPUs (AMD EPYC, Intel Xeon)."]}